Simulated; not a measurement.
{"formula": "K4As2Se5", "space_group": "P2_1/c", "property": "effective masses", "method": {"name": "r²SCAN+rVV10 without spin–orbit coupling or phonons, as the bare bands' conductivity masses, averaged over each edge's carriers at 300 K", "program": "The DFT code and BoltzTraP2 26.3.1"}, "notes": ["A carrier's mass is the harmonic mean over directions.", "The distance to the next band is the least at one k-point, among the states within 0.1 eV of the edge.", "Coordinates of k are in the reciprocal axes of the conventional cell.", "The remaining notes are on the crystal's structure and ground state.", "The gap in r²SCAN+rVV10 is typically 20 to 30% too narrow, by our tests."], "caution": "Some of these results are doubtful; see the notes after them.", "structure": {"cell": {"a": 7.605, "b": 22.793, "c": 9.561, "beta": 122.3}, "sites": [["K", "4e", 0.2368, 0.155, 0.4908], ["K", "4e", 0.2484, 0.5397, 0.996], ["K", "4e", 0.2489, 0.5474, 0.496], ["K", "4e", 0.2539, 0.7453, 0.4985], ["As", "4e", 0.1535, 0.1428, 0.859], ["As", "4e", 0.3558, 0.148, 0.1735], ["Se", "4e", 0.1994, 0.6431, 0.7333], ["Se", "4e", 0.2368, 0.2303, 0.7776], ["Se", "4e", 0.2429, 0.0614, 0.7593], ["Se", "4e", 0.2632, 0.0581, 0.2391], ["Se", "4e", 0.3006, 0.6421, 0.2602]], "relaxed_in": "r²SCAN+rVV10", "starting_structure": "a calculated one from the Materials Project"}, "values": {"electron_mass_mₑ": 3.8, "electron_masses_by_direction_mₑ": {"at 13° from the normal to the ab plane": 2.4, "at 13° from a": 5.1, "along b": 5.6}, "electron_density_of_states_mass_mₑ": 5.0, "effective_density_of_conduction_states_at_300_K_per_cm3": 2.8e+20, "conduction_bottom_at": "near k = (0.1, 0, 0.02)", "distance_to_the_next_conduction_band_eV": 0.0, "hole_mass_mₑ": 2.4, "hole_masses_by_direction_mₑ": {"along b": 1.4, "at 12° from c": 2.2, "at 12° from the normal to the bc plane": 11}, "hole_density_of_states_mass_mₑ": 4.9, "effective_density_of_valence_states_at_300_K_per_cm3": 2.7e+20, "valence_top_at": "near k = (0.06, 0, 0.23)", "distance_to_the_next_valence_band_eV": 0.0}, "ground_state": {"method": "r²SCAN+rVV10", "program": "dft", "energy_above_hull_meV_per_atom": 0, "magnetic_order": "none"}, "notes_on_the_results": {"notes": ["The valence band comes within 0.02 eV of its top at a point near k = (0.27, 0, 0.07) too."], "on_the_method": {"known_error": "We have no test on bands as narrow as its electrons', whose masses depend strongly on the functional, and whose real carriers often hop as small polarons, while in our tests the holes' masses of nine semiconductors were 13% off HSE06's."}}, "run_times": {"this_property": ["r²SCAN+rVV10 single point with band energies, 7 runs (44 atoms, 9 k-points): from 8 s (bands at 2 k-points) to 3.2 min (bands at 320 k-points) on 16 vCPUs (AMD EPYC), summing to 13 min.", "BoltzTraP2, band interpolation and Boltzmann transport (44 atoms, 8 bands, 631 irreducible k-points): 9 s on 4 vCPUs (AMD EPYC).", "Together these used 3.5 vCPU-hours."]}}